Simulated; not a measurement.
{"formula": "BaCuTeO6", "space_group": "P312", "property": "relaxed structure and formation energy", "method": {"name": "r²SCAN", "program": "dft", "known_error": "On oxides and halides in our tests, it missed measured formation enthalpies by 0.07 eV per atom and volumes by 1% on average. Its competing phases and elements may have used any of our builds. Put on one zero, their energies agreed within 0.13 meV per atom in nine of ten, but about one magnetic run in fifty ended in another state."}, "notes": ["A learned potential took the relaxation's first steps, and DFT finished it. No distortion of lower symmetry was looked for, except any that an order of spins or orbitals brings, so the crystal may be unstable against one.", "The values with spin–orbit coupling rest on a further run, with no atom moved and the spins started along c. All the others leave it out.", "The hull is built from a list of measured and predicted phases of these elements, in the same method. Most of those were relaxed by a learned potential and then loosely by DFT, which in a few left the potential's cell as it was.", "In our tests the cohesive energies of 22 transition metals missed by 0.4 eV per atom on average, and a compound carries its elements' errors in proportion.", "The formation energy is relative to bcc Ba, fcc Cu, trigonal Te and O₂ molecules.", "Our list of phases has no other structure of this formula, so none was compared.", "Its gap is called direct or indirect in the zone of the magnetic cell, which is twice as large as the crystal's primitive cell and folds its bands.", "r²SCAN can choose the wrong magnetic order, or give one to a crystal that really has none."], "caution": "Some of these results are doubtful; see the notes after them.", "values": {"formation_energy_eV_per_atom": -1.407, "energy_above_hull_meV_per_atom": 67, "cohesive_energy_eV_per_atom": 4.21, "band_gap_eV": 0.46, "gap_is_direct": false, "least_direct_gap_eV": 0.6, "density_g_per_cm3": 5.32, "volume_Å3_per_atom": 14.73, "magnetic_order": "antiferromagnetic", "kind_of_order_is_decided_in_this_method": true, "net_moment_μB_per_formula_unit": 0.0, "formation_energy_with_spin_orbit_eV_per_atom": -1.4, "band_gap_with_spin_orbit_eV": 0.45, "dimensions_of_bonding": 3, "is_polar": false, "nearest_neighbours_Å": {"Te–O": 1.93, "Cu–O": 1.94, "Ba–O": 2.68}, "neighbours": {"Ba": "6 O at 2.68 Å [BaO₆ octahedron, angles 79 to 101°]", "Cu": "6 O at 1.94 Å [CuO₆ octahedron, angles 80 to 99°]", "Te": "6 O at 1.93 Å [TeO₆ octahedron, angles 80 to 99°]", "O": "1 Te at 1.93 Å, 1 Cu at 1.94 Å (Te–O–Cu 100°) and 1 Ba at 2.68 Å"}, "lowest_mixture_of_other_formulas": [{"formula": "BaTeO4", "space_group": "Pbcn", "share_of_atoms": 0.667, "formation_energy_eV_per_atom": -1.948, "structure_is_from": "the Materials Project"}, {"formula": "Cu3O4", "space_group": "P2_1/c", "share_of_atoms": 0.259, "formation_energy_eV_per_atom": -0.668, "structure_is_by_analogy": true}, {"formula": "O2", "space_group": "C2/m", "share_of_atoms": 0.074, "formation_energy_eV_per_atom": -0.028, "structure_is_from": "the Materials Project"}], "energy_above_that_mixture_meV_per_atom": 67}, "structure": {"cell": {"a": 5.13, "c": 5.817}, "sites": [["Ba", "1a", 0, 0, 0], ["Cu", "1d", "1/3", "2/3", 0.5], ["Te", "1f", "2/3", "1/3", 0.5], ["O", "6l", 0.386, 0.0019, 0.688]], "relaxed_in": "r²SCAN", "before_relaxation": {"source": "a calculated one from the Alexandria database", "space_group": "P312", "cell": {"a": 5.22, "c": 5.836}, "sites": [["Ba", "1a", 0, 0, 0], ["Cu", "1d", "1/3", "2/3", 0.5], ["Te", "1f", "2/3", "1/3", 0.5], ["O", "6l", 0.391, 0.0033, 0.6914]]}}, "notes_on_the_results": {"notes": ["Through its 6 O, Ba shares corners with 6 Cu and 6 Te. Through its 6 O, Cu shares edges with 3 Te, and corners with 6 Ba. Through its 6 O, Te shares edges with 3 Cu, and corners with 6 Ba.", "A distortion to a lower symmetry strains the crystal by up to 2.1% and shifts atoms by up to 0.09 Å, which is averaged out in the structure that is given. Before that averaging, Cu has 6 O (2 at 1.87, 2 at 1.90 and 2 at 2.05 Å).", "Without a U, the gap in r²SCAN of a compound with moments on an open d shell can be several times too narrow."]}, "run_times": {"relaxation_and_ground_state": ["The learned potential PET-MAD, first guess at the structure, which DFT may not use (9 atoms): 13 s on 4 vCPUs (AMD EPYC).", "r²SCAN single point, 16 runs: from 9 s (9 atoms, 150 k-points, light settings) to 29 s (18 atoms, 54 k-points, spin-polarised, light settings) on 4 vCPUs (AMD EPYC), summing to 4.2 min.", "r²SCAN single point, 10 runs (spin-polarised): from 11 s (18 atoms, 90 k-points, light settings) to 3.1 min (36 atoms, 360 k-points) on 16 vCPUs (AMD EPYC), summing to 6.3 min.", "r²SCAN relaxation, 3 runs (spin-polarised): from 14 s (9 atoms, 448 k-points, 5 steps) to 3.5 min (36 atoms, 100 k-points, 14 steps) on 16 vCPUs (AMD EPYC), summing to 4.4 min.", "r²SCAN single point with band energies, 4 runs (18 atoms, spin-polarised): from 18 s (48 k-points, bands at 14 k-points) to 87 s (150 k-points, bands at 246 k-points) on 16 vCPUs (AMD EPYC), summing to 3.2 min.", "r²SCAN+SOC single point with band energies (18 atoms, 48 k-points, bands at 14 k-points): 36 s on 16 vCPUs (AMD EPYC).", "Together these used 4.2 vCPU-hours."]}}